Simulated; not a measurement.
{"series": "on α-cristobalite SiO₂(101) with 4.9 single silanols per nm²: first a precursor of Si binds at O–H and loses Cl as HCl; and in this step H₂O replaces the grafted group's Cl with OH, releasing HCl, helped by one NMe₃ from the gas, which leaves bound to the hydrogen halide", "what_changes": "the rest of the precursor", "about": "These values are gathered from the members' own records, and the series may have further members that aren't given here. A pair of members is compared in the methods that have both. The methods disagree on it if two put it in opposite orders, each by more than any stated margin, and it's otherwise too close to tell if one is within that margin. Signs are counted likewise. A percentage is null where the mean size is within the margin. Agreement between methods doesn't show that they're right.", "quantities": [{"quantity": "the adsorption energy, in eV", "methods_and_checks": [{"for": ["SiCl₄"], "about": "Plane-wave PAW DFT on slabs in VASP 6.6.1, with no zero-point terms. A learned potential proposed the structures, r²SCAN+rVV10 converged them, and any other method is a single point on those. This sort of step missed our check against measurements. Against 4 measured apparent activation energies, of silanes with silica's OH and of water with Al–CH₃, with zero-point terms added, r²SCAN+rVV10 was off by 0.27 eV on average (31% of their mean size), and too low in 2. On the same structures the error was 0.26 eV (30%) in HSE06-D3(BJ), 0.28 eV (33%) in rev-vdW-DF2, 0.48 eV (56%) in RPBE. Of 5 differences over 0.3 eV between those cases, r²SCAN+rVV10 had the right sign in 3, and was off by 0.45 eV (55%) on average. One reference was measured in supercritical CO₂, and one is our slope through two measured rates. No barrier of a metal precursor, or on a nitride, was checked. As a rough test of energies, one molecule's ligand exchanges in r²SCAN+rVV10 released this share of a whole cycle's measured heat, which includes the film's condensation: 72% for Al₂O₃. These checks, and any counts of repeated searches, are from calculations in our DFT code, another code. On our DFT code's structures for 81 cases, VASP's barriers and energies differed from that code's by a mean 0.016 eV in r²SCAN+rVV10 (1.4% of their mean size), by 0.009 eV or less in HSE06-D3(BJ) and RPBE (under 1%), and by 0.031 eV in rev-vdW-DF2 (3%). In the 38 quickest of 64 cases that were repeated whole, r²SCAN+rVV10's values differed by a median 0.013 eV (1%). But three of those searches ended with another path or site, and had values up to fourfold, or 1.5 eV, apart. RPBE has no dispersion term, so can put a state that dispersion binds, as it does a large adsorbed molecule, far too high. The methods' agreement is therefore also counted without it."}, {"for": ["SiMeCl₃", "Si₂Cl₆"], "about": "Plane-wave PAW DFT on slabs in VASP 6.6.1, with no zero-point terms. A learned potential proposed the structures, r²SCAN+rVV10 converged them, and any other method is a single point on those. This sort of step missed our check against measurements. Against 4 measured apparent activation energies, of silanes with silica's OH and of water with Al–CH₃, with zero-point terms added, r²SCAN+rVV10 was off by 0.27 eV on average (31% of their mean size), and too low in 2. On the same structures the error was 0.26 eV (30%) in HSE06-D3(BJ), 0.28 eV (33%) in rev-vdW-DF2, 0.48 eV (56%) in RPBE. Of 5 differences over 0.3 eV between those cases, r²SCAN+rVV10 had the right sign in 3, and was off by 0.45 eV (55%) on average. One reference was measured in supercritical CO₂, and one is our slope through two measured rates. No barrier of a metal precursor, or on a nitride, was checked. As a rough test of energies, one molecule's ligand exchanges in r²SCAN+rVV10 released this share of a whole cycle's measured heat, which includes the film's condensation: 72% for Al₂O₃. These checks, and any counts of repeated searches, are from calculations in our DFT code, another code. On our DFT code's structures for 81 cases, VASP's barriers and energies differed from that code's by a mean 0.016 eV in r²SCAN+rVV10 (1.4% of their mean size), by 0.009 eV or less in HSE06-D3(BJ) and RPBE (under 1%), and by 0.031 eV in rev-vdW-DF2 (3%). In the 38 quickest of 64 cases that were repeated whole, r²SCAN+rVV10's values differed by a median 0.013 eV (1%). But three of those searches ended with another path or site, and had values up to fourfold, or 1.5 eV, apart. RPBE has no dispersion term, so can put a state that dispersion binds, as it does a large adsorbed molecule, far too high. The methods' agreement is therefore also counted without it. A value “on a cluster” is a hybrid's on the slab, corrected to the named method on a cluster that is cut from it, and so isn't independent of that hybrid's."}], "members": [{"member": "SiCl₄", "note": "Its own record lists a doubt. Its path starts with one bond already parted, for which no saddle was located.", "r²SCAN+rVV10": -1.54, "HSE06-D3(BJ)": -1.5, "rev-vdW-DF2": -1.47, "RPBE": -0.68}, {"member": "SiMeCl₃", "r²SCAN+rVV10": -1.66, "CCSD(T) on a cluster": -1.57, "HSE06-D3(BJ)": -1.59, "rev-vdW-DF2": -1.59, "RPBE": -0.55, "ωB97M-V on a cluster": -1.58}, {"member": "Si₂Cl₆", "note": "Its own record lists a doubt. Its path starts with one bond already parted, for which no saddle was located. Its barrier is out of a deeper well, in which a bond has already changed.", "r²SCAN+rVV10": -1.52, "CCSD(T) on a cluster": -1.43, "HSE06-D3(BJ)": -1.47, "rev-vdW-DF2": -1.45, "RPBE": -0.63, "ωB97M-V on a cluster": -1.42}], "agreement": {"margin": 0.03, "all methods but RPBE and CCSD(T) on a cluster and ωB97M-V on a cluster": {"on_each_member's_sign": {"agree": 3, "disagree": 0}, "on_each_pair's_order": {"agree": 2, "disagree": 0, "too_close_to_tell": 1}}, "all methods": {"on_each_member's_sign": {"agree": 3, "disagree": 0}, "on_each_pair's_order": {"agree": 0, "disagree": 2, "too_close_to_tell": 1}}, "HSE06-D3(BJ) against r²SCAN+rVV10": {"on_each_member's_sign": {"agree": 3, "disagree": 0}, "on_each_pair's_order": {"agree": 2, "disagree": 0, "too_close_to_tell": 1}, "mean_difference": 0.0533, "mean_absolute_difference_as_percent_of_the_mean_size": 3.4, "mean_absolute_difference_in_changes_between_members_as_percent_of_their_mean_size": 21.4}, "rev-vdW-DF2 against r²SCAN+rVV10": {"on_each_member's_sign": {"agree": 3, "disagree": 0}, "on_each_pair's_order": {"agree": 2, "disagree": 0, "too_close_to_tell": 1}, "mean_difference": 0.07, "mean_absolute_difference_as_percent_of_the_mean_size": 4.4, "mean_absolute_difference_in_changes_between_members_as_percent_of_their_mean_size": 0.0}, "RPBE against r²SCAN+rVV10": {"on_each_member's_sign": {"agree": 3, "disagree": 0}, "on_each_pair's_order": {"agree": 0, "disagree": 2, "too_close_to_tell": 1}, "mean_difference": 0.953, "mean_absolute_difference_as_percent_of_the_mean_size": 60.6, "mean_absolute_difference_in_changes_between_members_as_percent_of_their_mean_size": 178.6}, "CCSD(T) on a cluster against r²SCAN+rVV10": {"on_each_member's_sign": {"agree": 2, "disagree": 0}, "on_each_pair's_order": {"agree": 1, "disagree": 0}, "mean_difference": 0.09, "mean_absolute_difference_as_percent_of_the_mean_size": 5.7, "mean_absolute_difference_in_changes_between_members_as_percent_of_their_mean_size": 0.0}, "ωB97M-V on a cluster against r²SCAN+rVV10": {"on_each_member's_sign": {"agree": 2, "disagree": 0}, "on_each_pair's_order": {"agree": 1, "disagree": 0}, "mean_difference": 0.09, "mean_absolute_difference_as_percent_of_the_mean_size": 5.7, "mean_absolute_difference_in_changes_between_members_as_percent_of_their_mean_size": 14.3}}}, {"quantity": "the reaction energy, in eV", "methods_and_checks": [{"for": ["SiCl₄"], "about": "Plane-wave PAW DFT on slabs in VASP 6.6.1, with no zero-point terms. A learned potential proposed the structures, r²SCAN+rVV10 converged them, and any other method is a single point on those. This sort of step missed our check against measurements. Against 4 measured apparent activation energies, of silanes with silica's OH and of water with Al–CH₃, with zero-point terms added, r²SCAN+rVV10 was off by 0.27 eV on average (31% of their mean size), and too low in 2. On the same structures the error was 0.26 eV (30%) in HSE06-D3(BJ), 0.28 eV (33%) in rev-vdW-DF2, 0.48 eV (56%) in RPBE. Of 5 differences over 0.3 eV between those cases, r²SCAN+rVV10 had the right sign in 3, and was off by 0.45 eV (55%) on average. One reference was measured in supercritical CO₂, and one is our slope through two measured rates. No barrier of a metal precursor, or on a nitride, was checked. As a rough test of energies, one molecule's ligand exchanges in r²SCAN+rVV10 released this share of a whole cycle's measured heat, which includes the film's condensation: 72% for Al₂O₃. These checks, and any counts of repeated searches, are from calculations in our DFT code, another code. On our DFT code's structures for 81 cases, VASP's barriers and energies differed from that code's by a mean 0.016 eV in r²SCAN+rVV10 (1.4% of their mean size), by 0.009 eV or less in HSE06-D3(BJ) and RPBE (under 1%), and by 0.031 eV in rev-vdW-DF2 (3%). In the 38 quickest of 64 cases that were repeated whole, r²SCAN+rVV10's values differed by a median 0.013 eV (1%). But three of those searches ended with another path or site, and had values up to fourfold, or 1.5 eV, apart. RPBE has no dispersion term, so can put a state that dispersion binds, as it does a large adsorbed molecule, far too high. The methods' agreement is therefore also counted without it."}, {"for": ["SiMeCl₃", "Si₂Cl₆"], "about": "Plane-wave PAW DFT on slabs in VASP 6.6.1, with no zero-point terms. A learned potential proposed the structures, r²SCAN+rVV10 converged them, and any other method is a single point on those. This sort of step missed our check against measurements. Against 4 measured apparent activation energies, of silanes with silica's OH and of water with Al–CH₃, with zero-point terms added, r²SCAN+rVV10 was off by 0.27 eV on average (31% of their mean size), and too low in 2. On the same structures the error was 0.26 eV (30%) in HSE06-D3(BJ), 0.28 eV (33%) in rev-vdW-DF2, 0.48 eV (56%) in RPBE. Of 5 differences over 0.3 eV between those cases, r²SCAN+rVV10 had the right sign in 3, and was off by 0.45 eV (55%) on average. One reference was measured in supercritical CO₂, and one is our slope through two measured rates. No barrier of a metal precursor, or on a nitride, was checked. As a rough test of energies, one molecule's ligand exchanges in r²SCAN+rVV10 released this share of a whole cycle's measured heat, which includes the film's condensation: 72% for Al₂O₃. These checks, and any counts of repeated searches, are from calculations in our DFT code, another code. On our DFT code's structures for 81 cases, VASP's barriers and energies differed from that code's by a mean 0.016 eV in r²SCAN+rVV10 (1.4% of their mean size), by 0.009 eV or less in HSE06-D3(BJ) and RPBE (under 1%), and by 0.031 eV in rev-vdW-DF2 (3%). In the 38 quickest of 64 cases that were repeated whole, r²SCAN+rVV10's values differed by a median 0.013 eV (1%). But three of those searches ended with another path or site, and had values up to fourfold, or 1.5 eV, apart. RPBE has no dispersion term, so can put a state that dispersion binds, as it does a large adsorbed molecule, far too high. The methods' agreement is therefore also counted without it. A value “on a cluster” is a hybrid's on the slab, corrected to the named method on a cluster that is cut from it, and so isn't independent of that hybrid's."}], "members": [{"member": "SiCl₄", "note": "Its own record lists a doubt.", "r²SCAN+rVV10": -1.28, "HSE06-D3(BJ)": -1.12, "rev-vdW-DF2": -1.13, "RPBE": -0.83}, {"member": "SiMeCl₃", "r²SCAN+rVV10": -1.11, "CCSD(T) on a cluster": -0.93, "HSE06-D3(BJ)": -0.95, "rev-vdW-DF2": -1.0, "RPBE": -0.67, "ωB97M-V on a cluster": -0.91}, {"member": "Si₂Cl₆", "note": "Its own record lists a doubt. Its barrier is out of a deeper well, in which a bond has already changed.", "r²SCAN+rVV10": -1.1, "HSE06-D3(BJ)": -0.96, "rev-vdW-DF2": -0.97, "RPBE": -0.65}], "agreement": {"margin": 0.03, "all methods but RPBE and CCSD(T) on a cluster and ωB97M-V on a cluster": {"on_each_member's_sign": {"agree": 3, "disagree": 0}, "on_each_pair's_order": {"agree": 2, "disagree": 0, "too_close_to_tell": 1}}, "all methods": {"on_each_member's_sign": {"agree": 3, "disagree": 0}, "on_each_pair's_order": {"agree": 2, "disagree": 0, "too_close_to_tell": 1}}, "HSE06-D3(BJ) against r²SCAN+rVV10": {"on_each_member's_sign": {"agree": 3, "disagree": 0}, "on_each_pair's_order": {"agree": 2, "disagree": 0, "too_close_to_tell": 1}, "mean_difference": 0.153, "mean_absolute_difference_as_percent_of_the_mean_size": 13.2, "mean_absolute_difference_in_changes_between_members_as_percent_of_their_mean_size": 11.1}, "rev-vdW-DF2 against r²SCAN+rVV10": {"on_each_member's_sign": {"agree": 3, "disagree": 0}, "on_each_pair's_order": {"agree": 2, "disagree": 0, "too_close_to_tell": 1}, "mean_difference": 0.13, "mean_absolute_difference_as_percent_of_the_mean_size": 11.2, "mean_absolute_difference_in_changes_between_members_as_percent_of_their_mean_size": 22.2}, "RPBE against r²SCAN+rVV10": {"on_each_member's_sign": {"agree": 3, "disagree": 0}, "on_each_pair's_order": {"agree": 2, "disagree": 0, "too_close_to_tell": 1}, "mean_difference": 0.447, "mean_absolute_difference_as_percent_of_the_mean_size": 38.4, "mean_absolute_difference_in_changes_between_members_as_percent_of_their_mean_size": 5.6}}}]}